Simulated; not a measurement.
{"guest": "O", "face": "TiN(100)", "about": "O in place of Ti, from the face inwards. That bears on whether it gathers at the face of a growing film of TiN, or is buried in it.", "method": "Plane-wave PAW DFT in VASP 6.6.1, with its usual datasets at 450 eV. rev-vdW-DF2 made the structures, from the proposals of the learned potential PET-MAD. RPBE, BEEF-vdW and r²SCAN+rVV10 are single points on those, with all lengths scaled to each one's own lattice. The face is an ideal one, in a small cell with no other defect, and energies are electronic unless they say otherwise. The slab is Ti48N48, 10.6 Å thick with its lowest 32 atoms held, in a cell of 0.72 nm² by 24.1 Å. Its k-mesh is 3×3 for structures and 4×4 shifted for energies, which are extrapolated from a Gaussian smearing of 0.2 eV, and have a dipole correction. The slab's runs have no spin, and each state was tested for a magnet from one start in rev-vdW-DF2. Against rev-vdW-DF2's, lengths are +1.1% in RPBE, +0.6% in BEEF-vdW, +0.0% in r²SCAN+rVV10. The guest is counted from H2O less H2, in the gas, and the atom that it replaces from solid Ti, which needn't be in equilibrium with this compound.", "search": "One Ti atom was replaced in each of 3 of its planes. At each site, PET-MAD relaxed 32 starts up to 1.5 Å off the site, and DFT the lowest one or two that stayed within 2.4 Å of it and left the other atoms on theirs. Any structure in which whole planes of the film had slid was set aside, even if lower, since these values are for the unfaulted film. The guest may be lower between the atoms, on top of the face, or where a neighbour has filled the site, none of which is sought here, and nor is any barrier.", "known_errors": ["Our check against measurements, mostly quoted ones, had only lone atoms in pure metals, with no halogen and only two on a lattice site. It added the interstitials' zero-point energies. For the deepest H's energy against the enthalpy of solution in the bulk, in 14 cases (H), rev-vdW-DF2 was off by a mean 0.11 eV (24% of their mean size), and by 21% in the changes between them, which met our mark. The first figure is 42% in RPBE, 52% in BEEF-vdW and 23% in r²SCAN+rVV10. For the face's state against the deepest, beside the enthalpy of segregation, in 15 cases (C, S, Si and H), rev-vdW-DF2 was off by a mean 0.29 eV (23% of their mean size), and by 56% in the changes between them, which missed our mark. The first figure is 25% in RPBE, 25% in BEEF-vdW and 30% in r²SCAN+rVV10. Those on a lattice site were off by 0.70 eV (50%) and 0.75 eV (79%), against measurements that we had marked beforehand as weak.", "In random samples, the differences between a case's states and tops moved by a mean 0.01 eV (1% of their mean size) and at most 0.10 eV, in 174 cases, with two more k-points each way in rev-vdW-DF2. Lone atoms' formation energies then moved by a mean 0.01 eV (1% of their mean size) and at most 0.14 eV, in 171 cases. The Bader charges' grid wasn't tested.", "Our DFT code, a second code with its own datasets, differed on the energies between states and tops by a mean 0.02 eV (1% of their mean size) and at most 0.14 eV, in 122 cases, and in r²SCAN+rVV10 by a mean 0.02 eV (1% of their mean size) and at most 0.15 eV, in 122 cases. It didn't repeat the formation energies.", "On lattice sites, a larger slab moved those differences in rev-vdW-DF2 by a mean 0.11 eV (13% of their mean size) and at most 0.53 eV, in 18 cases, and the formation energies by a mean 0.09 eV (5% of their mean size) and at most 0.59 eV, in 20 cases.", "Between the atoms, a larger slab moved those differences in rev-vdW-DF2 by a mean 0.08 eV (4% of their mean size) and at most 0.37 eV, in 9 cases, and the formation energies by a mean 0.05 eV (4% of their mean size) and at most 0.20 eV, in 9 cases.", "With three times the starts, on the same potential, 1 of 119 states and 1 of 15 tops were new or over 0.05 eV lower."], "sites": [{"site_under_the_outermost_atoms_Å": 0.2, "outcome": "No minimum was found with the guest on that site. DFT's starts ended 3 with the guest over 2.4 Å from the site."}, {"site_under_the_outermost_atoms_Å": 2.2, "the_guest_lies": "beside or over the vacancy, rather than in it", "formation_energy_eV": {"rev-vdW-DF2": 5.35, "RPBE": 5.17, "BEEF-vdW": 5.01, "r²SCAN+rVV10": 5.18, "range": "0.34 eV, 7% of their mean size", "signs": "agree"}, "energy_over_that_at_4.2_Å_eV": {"rev-vdW-DF2": -1.4, "RPBE": -1.32, "BEEF-vdW": -1.36, "r²SCAN+rVV10": -1.3, "range": "0.10 eV, 7% of their mean size", "signs": "agree"}, "in_rev-vdW-DF2": {"move_off_the_site_Å": 1.61, "height_over_the_clean_face's_outermost_atoms_Å": -0.59, "nearest_neighbours_Å": {"N": [1.49], "Ti": [2.14, 2.14, 2.14, 2.14]}, "bader_charge_e": -0.86, "largest_move_of_a_film_atom_Å": 0.9, "it_and_its_neighbours_Å": "O 0.00 0.00 -0.59; N 0.00 0.00 0.90; Ti 0.00 -2.10 -0.16; Ti -2.10 0.00 -0.16; Ti 0.00 2.10 -0.16; Ti 2.10 0.00 -0.16"}}, {"site_under_the_outermost_atoms_Å": 4.2, "the_guest_lies": "beside or over the vacancy, rather than in it", "formation_energy_eV": {"rev-vdW-DF2": 6.75, "RPBE": 6.49, "BEEF-vdW": 6.37, "r²SCAN+rVV10": 6.48, "range": "0.38 eV, 6% of their mean size", "signs": "agree"}, "in_rev-vdW-DF2": {"move_off_the_site_Å": 1.24, "height_over_the_clean_face's_outermost_atoms_Å": -3.48, "nearest_neighbours_Å": {"Ti": [1.92, 1.92, 1.95], "N": [2.1, 2.1, 2.12]}, "bader_charge_e": -0.92, "largest_move_of_a_film_atom_Å": 0.48, "it_and_its_neighbours_Å": "O 0.00 0.00 -3.48; Ti -0.73 -1.28 -2.24; Ti 1.28 0.73 -2.24; Ti 1.27 -1.27 -4.23; N -0.83 -1.69 -4.41; N 1.69 0.83 -4.41; N -0.83 0.83 -1.71"}}], "doubts": ["Some of these results are doubtful; see the notes after them."], "notes_on_the_results": {"doubts": ["The state at 2.2 Å may be a magnet, as its test with spin gave no usable energy.", "The state at 4.2 Å may be a magnet, as its test with spin gave no usable energy."]}, "run_times": ["rev-vdW-DF2 single points on a crystal at several volumes in VASP, 2 runs (2 atoms): 486 to 539 s each on 16 vCPUs (AMD EPYC).", "RPBE single points on a crystal at several volumes in VASP, 2 runs (2 atoms): 38 to 63 s each on 16 vCPUs (AMD EPYC).", "BEEF-vdW single points on a crystal at several volumes in VASP, 2 runs (2 atoms): 399 to 542 s each on 16 vCPUs (AMD EPYC).", "r²SCAN+rVV10 single points on a crystal at several volumes in VASP, 2 runs (2 atoms): 128 to 160 s each on 16 vCPUs (AMD EPYC).", "a search with the learned potential PET-MAD, 4 runs (96 atoms): 50 to 96 s each on 16 vCPUs (AMD EPYC, Intel Xeon).", "rev-vdW-DF2 relaxation of a slab in VASP, with the learned potential PET-MAD choosing the steps, 7 runs (96 atoms): 1,280 to 6,478 s each on 16 vCPUs (AMD EPYC, Intel Xeon).", "rev-vdW-DF2 single point on a slab in VASP, with Bader's charges by critic2, 3 runs (96 atoms): 951 to 2,245 s each on 16 vCPUs (AMD EPYC, Intel Xeon).", "RPBE, BEEF-vdW and r²SCAN+rVV10 single points on a slab in VASP, 3 runs (96 atoms): 5,369 to 9,109 s each on 16 vCPUs (AMD EPYC).", "rev-vdW-DF2 test for spin in VASP, 3 runs (96 atoms): 14,016 to 17,826 s each on 16 vCPUs (AMD EPYC, Intel Xeon).", "rev-vdW-DF2 relaxation of a molecule, and its single points in four functionals, in VASP, 2 runs (2 to 3 atoms): 132 to 209 s each on 16 vCPUs (AMD EPYC)."]}